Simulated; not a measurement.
{"film": "amorphous In–Ga oxide (In:Ga = 1:1)", "defect": "one H in an oxygen vacancy", "method": "Plane-wave PAW DFT in VASP 6.6.1, with the potentials In_d, Ga_d_GW, Zn, O and H, at 450 eV, in a periodic amorphous cell of about 72 metal atoms, made self-consistent at the one k-point (¼, ¼, ¼). Each run begins with a rough one in PBEsol, which in a charged cell gives a BRMIX warning, as it starts from neutral atoms. Every run is a single point at a structure that r²SCAN relaxed in our DFT code, in a cell that a learned potential had quenched. A defect's structure is a minimum from a search about one site. It needn't be the lowest there, nor its charge the stable one. The cell has one defect for about 100 O, and a uniform background cancels any charge. Its O are matched to the perfect film's by the least movement, which also names any vacant site, and a distance from the defect is from the nearest of that site and its H. r²SCAN and LAK are meta-GGAs, and HSE06 is a screened hybrid. A shift is a core electron's binding energy, as XPS sees it, less its element's mean in the perfect cell. An initial-state shift has no hole, and is that of the depth of r²SCAN's 1s level, for the metals too. A shift with the hole comes from the cost in total energy of taking an electron from one atom's O 1s, In 3d, Ga 2p or Zn 2p shell and out of the cell, while the valence electrons relax, without spin, and the atoms and the other core electrons are held. That cost less the 1s level's depth is set against its mean over eight O, or two atoms of that metal, drawn at random from the perfect cell, and the difference is added to the initial-state shift. A defect's cell is aligned with the perfect one on the levels of the half of the atoms that lie furthest from the defect. The atoms described are any hydroxyl's O, the nearest metal to any H on metal and, where electrons are trapped, the nearby metal or pair of metals whose spheres gain most s electrons in r²SCAN. Beside an H, those must also match the metals that hold the electrons in our DFT code. If that leaves no O or no metal, the most changed one is added, which is that within 4 Å whose 1s level the defect moves most, up or down. In, Ga and Zn count as bonded to O within 2.65, 2.35 and 2.5 Å, and to H within 2.45, 2.2 and 2.25, and H to O within 1.3.", "film's_making": "The film is modelled by 8 cubic, periodic and stoichiometric cells of 180 atoms, with no surface and no hydrogen of their own. A learned potential cooled each from a melt, at 10 K/ps from 1,900 to 700 K, at no pressure. r²SCAN relaxed the cells to zero pressure, though a cube keeps a shear stress of about 1 GPa, and aged them: it put a vacancy (neutral, and +2) or a proton at each O, or a hydride beside each metal atom, relaxed, undid that and relaxed again, and kept any form that was over 0.04 eV lower with no O–O or metal–metal bond. A wider search can still find lower ones. A sputtered or ALD film isn't made so, and its structure may differ.", "known_errors": "An initial-state shift can have the wrong sign beside a defect: in our first 450 or so defects, r²SCAN's hole added 0.4 to 1.0 eV at a hydroxyl, and took 0.3 to 1.0 eV from a metal with trapped electrons, 0.2 ± 0.1 from a hydride's metal and 0.1 ± 0.2 from an O beside a vacancy. Beside a charged defect that was alone, with no free carriers, the shifts would be roughly 0.2 eV higher for each positive charge and lower for each negative one, which can be 100% of them, and that isn't added. The few drawn atoms leave the zero of the shifts with a hole unsure by about 0.04 eV, or 8% of a shift of 0.5 eV. In five defects' cells, a cutoff of 600 eV or four k-points moved r²SCAN's shifts by at most 0.01 eV, or 2% of their mean size. Between gases, such shifts were within about 5% of those of PySCF with all electrons, though each metal had only two or three gases. No larger cell was tried, and no second code has repeated a film.", "lab_check": "Against hydroxyls' measured O 1s shifts in eight crystalline hydroxides and oxyhydroxides, r²SCAN's were 14% (0.16 eV) off on average, mostly too small, which passes our bar of 25%. LAK's and HSE06's were 12% off. In amorphous InGaZnO₄, ZnGa₂O₄ and ZnAl₂O₄, seven separations of O 1s from a metal's line, less the same in that metal's own oxide, were 92% (0.23 eV) off in r²SCAN, which misses that bar, though the sources themselves scatter by 0.1 to 0.3 eV. The shifts of metal–metal bonds in GaSe and InSe had the right sign and were 33% too small, but are too few for a test. No shift at a vacancy or a hydride was checked.", "series": "XPS shifts: single H atoms in oxygen vacancies in amorphous In–Ga oxide (In:Ga = 1:1)", "cell": {"name": "cell 6, site 109", "atoms_with_no_defect": "In36 Ga36 O108", "side_Å": 13.23, "film's_density_g/cm³": 6.02}, "charge": "−1", "hydrogen_is": "H on metal", "metals_about_the_vacant_site_in_the_perfect_film": "InGa2", "atoms_within_4_Å_of_the_defect_or_described_below,_by_their_numbers_in_this_cell,_xyz_in_Å": "the vacant site: 1.04 0.07 -0.75; H 179: 0.00 0.00 0.00; Ga 63: -0.25 1.51 0.28; Ga 48: 2.97 0.11 -0.39; O 120: 0.72 1.33 -2.52; In 12: 0.92 -0.79 -2.87; In 4: -2.01 -1.67 -0.30; O 128: 3.17 -0.45 -2.23; O 75: 2.78 -1.54 0.52; O 169: -0.33 1.82 2.06; In 31: 2.38 2.43 -1.54; O 89: -0.71 -1.97 -1.91; O 74: -1.66 2.17 -0.78; O 173: -2.59 -0.79 1.49; O 162: 0.69 3.15 -0.27; O 105: -0.19 -0.94 3.31; O 83: 2.44 0.15 2.45; In 14: -1.68 0.40 3.01; O 117: -3.56 -0.03 -0.88; O 93: 4.72 0.08 0.31; O 166: -0.33 -0.04 -4.41; Ga 56: -0.34 1.92 -3.93; O 144: 1.81 -2.57 -3.59", "about_this_form": ["Its H is bonded as at charge +1, and metals nearby trap the two further electrons. Except in Ga-rich films with no In, such forms nearly always lie over their site's form at +1 in HSE06, even with the Fermi level at the conduction edge.", "The film doesn't go back once this defect is undone, so its changes include a lasting rearrangement."], "atoms": [{"line": "O 1s of atom 162", "is": "the most changed O within 4 Å", "neighbours_(and_how_many_O_each_metal_has)": "Ga at 1.90 Å (4 O), Ga at 1.97 Å (3 O), In at 2.13 Å (5 O), In at 2.24 Å (4 O)", "from_the_defect_Å": 3.14, "in_the_perfect_film": "Ga at 1.88 Å (4 O), In at 2.08 Å (5 O), In at 2.18 Å (5 O)", "moved_from_there_Å": 0.31, "initial-state_shift_in_r²SCAN_eV": 1.0, "of_which_the_change_from_the_perfect_film_eV": 0.71, "shift_with_the_hole_eV": {"r²SCAN": 0.88, "LAK": 0.86, "HSE06": 0.89}}, {"line": "Ga 2p of atom 63", "is": "the nearest metal to an H on metal", "neighbours": "O at 1.81, 1.88 and 1.97 Å; H at 1.56 Å; nearest metal Ga at 2.77 Å", "from_the_defect_Å": 1.56, "in_the_perfect_film": "O at 1.85, 1.85, 1.89 and 1.90 Å; nearest metal Ga at 3.00 Å", "moved_from_there_Å": 0.47, "initial-state_shift_in_r²SCAN_eV": 0.53, "of_which_the_change_from_the_perfect_film_eV": 0.51, "shift_with_the_hole_eV": {"r²SCAN": 0.41, "LAK": 0.36, "HSE06": 0.4}}, {"line": "In 3d of atom 31", "is": "a metal with a share of the trapped electrons", "neighbours": "O at 2.09, 2.22, 2.24 and 2.27 Å; nearest metal Ga at 2.66 Å", "from_the_defect_Å": 2.82, "in_the_perfect_film": "O at 2.06, 2.07, 2.11, 2.17 and 2.18 Å; nearest metal Ga at 2.94 Å", "moved_from_there_Å": 1.28, "s_electrons_gained_in_r²SCAN": 0.1, "initial-state_shift_in_r²SCAN_eV": 0.27, "of_which_the_change_from_the_perfect_film_eV": 0.29, "shift_with_the_hole_eV": {"r²SCAN": -0.27, "LAK": -0.26, "HSE06": -0.31}}, {"line": "Ga 2p of atom 48", "is": "a metal with a share of the trapped electrons", "neighbours": "O at 1.89, 1.90 and 1.94 Å; nearest metal In at 2.66 Å", "from_the_defect_Å": 1.97, "in_the_perfect_film": "O at 1.83, 1.83, 1.85 and 1.88 Å; nearest metal Ga at 2.75 Å", "moved_from_there_Å": 0.38, "s_electrons_gained_in_r²SCAN": 0.1, "initial-state_shift_in_r²SCAN_eV": 0.0, "of_which_the_change_from_the_perfect_film_eV": 0.15, "shift_with_the_hole_eV": {"r²SCAN": -0.55, "LAK": -0.63, "HSE06": -0.57}}], "other_atoms_within_4_Å": {"columns": "the atom (and its neighbours), its distance from the defect in Å, its initial-state shift in r²SCAN, and the change in that from the perfect film, in eV", "rows": ["O 120 (In2Ga) 2.20 -0.30 0.23", "In 12 (6 O) 2.29 0.29 0.24", "In 4 (5 O, was 4 O) 2.63 0.29 0.23", "O 128 (In2Ga2) 2.65 -0.01 0.09", "O 75 (InGa2) 2.70 -0.47 0.01", "O 169 (InGa2) 2.77 -0.20 0.23", "O 89 (In3) 2.84 -0.06 0.37", "O 74 (InGa2) 2.84 0.26 -0.03", "O 173 (In4, was In2Ga) 3.09 -0.30 -0.04", "O 105 (In2Ga) 3.45 -0.86 -0.12", "O 83 (Ga3) 3.46 -0.55 -0.06", "In 14 (6 O) 3.47 -0.79 -0.18", "O 117 (In3Ga, was In2Ga) 3.66 0.21 0.34", "O 93 (Ga3) 3.83 -0.23 -0.04", "O 166 (In2Ga2, was InGa2) 3.91 -0.20 -0.25", "Ga 56 (5 O, was 4 O) 3.93 0.35 0.22", "O 144 (In2Ga) 3.95 0.01 0.18"]}, "initial-state_shifts_in_r²SCAN_of_the_cell's_107_O": {"mean_change_from_the_perfect_film_of_the_14_within_4_Å_eV": 0.12, "greatest_eV": {"here": 1.0, "at_the_same_sites_in_the_perfect_film": 1.14}, "number_over_+0.8_eV": {"here": 2, "at_the_same_sites_in_the_perfect_film": 1}}, "rough_addition_to_the_shifts_beside_the_defect_if_it_were_alone,_with_no_background_or_free_carriers,_as_a_point_charge_in_the_film's_calculated_static_permittivity_eV": -0.2, "mean_seconds_for_one_hole_on_16_vCPUs,_with_the_last_two_starting_from_r²SCAN's_orbitals": {"the start in PBEsol": 311, "r²SCAN": 466, "LAK": 619, "HSE06": 2743}, "run_times": ["r²SCAN ground state, with core levels and field gradients, in VASP, 2 runs (180 atoms): 664 to 885 s each on 16 vCPUs (AMD EPYC).", "single points with a core hole in r²SCAN, then LAK, then HSE06, in VASP, 4 runs (180 atoms): 2,886 to 5,654 s each on 16 vCPUs (AMD EPYC).", "LAK ground state, with core levels and field gradients, in VASP (180 atoms): 755 s on 16 vCPUs (Intel Xeon).", "HSE06 ground state, with core levels and field gradients, in VASP (180 atoms): 1,995 s on 16 vCPUs (Intel Xeon)."]}